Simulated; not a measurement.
{"formula": "VI2", "space_group": "P-3m1", "property": "surface energy and band edges", "of": {"face": "(0 0 0 1)", "termination": "I, with V at 1.62 Å beneath it as cut"}, "method": {"name": "r²SCAN+U+rVV10 (U = 1 eV on V) on a slab, with HSE06 for the band edges that are marked so", "program": "dft", "known_error": "Magnets with a gap are untested, and on ten faces of other crystals ionisation energies were on average 0.8 eV too low in r²SCAN and 0.4 eV off in HSE06, and up to 1.7 and 1.1 too low. No slab in those tests had a U."}, "notes": ["The slab was started in the crystal's magnetic order, and no other was tried at the face.", "Layers, chains or molecules can stay where the learned potential left them, with forces under the limit, so the outer atoms' moves are unsure.", "The moments are sizes, for each element's outermost atoms, however deep those lie. Each is within a sphere whose radius is about 0.4 of its atom's shortest bond, so a change in that bond at the face changes the value by that alone.", "The cut breaks no bond between nearest neighbours.", "With a U, the d or f electrons at a face may have several states, and no other was sought.", "The slab is bare and stoichiometric. A learned potential (PET-OMat) chose its cut and starting positions, from which r²SCAN+U+rVV10 relaxed it, with its middle held. A reconstruction may have been missed.", "The values leave out spin–orbit coupling.", "The remaining notes are on the crystal's structure and ground state.", "In our tests on five chlorides and bromides, the gap in r²SCAN with a U was up to 1.5 eV too narrow.", "r²SCAN+U+rVV10 can choose the wrong magnetic order, or give one to a crystal that really has none."], "caution": "The crystal's structure or ground state is in some doubt; see the notes after the results.", "structure": {"cell": {"a": 4.085, "c": 6.762}, "sites": [["V", "1a", 0, 0, 0], ["I", "2d", "1/3", "2/3", 0.2397]], "relaxed_in": "r²SCAN+U+rVV10 (U = 1 eV on V)", "starting_structure": "a calculated one from the Materials Project", "slab": {"atoms": 36, "thickness_A": 20.3, "surface_cell": {"a": 4.1, "b": 14.1, "gamma": 90.0}}}, "values": {"surface_energy_J_per_m2": 0.11, "cleavage_energy_meV_per_A2": 14.3, "ionisation_energy_eV": 5.78, "electron_affinity_eV": 2.98, "ionisation_energy_hse06_eV": 6.22, "electron_affinity_hse06_eV": 2.5, "gap_at_face_eV": 2.8, "tensile_surface_stress_averaged_over_directions_N_per_m": 0.0, "outer_atoms_move_out_from_slab_middle_A": {"I": 0.02}, "moment_within_spheres_of_topmost_atoms_μB": {"V": 2.7}, "their_moment_within_spheres_in_the_crystal_μB": {"V": 2.69}}, "ground_state": {"method": "r²SCAN+U+rVV10", "program": "dft", "energy_above_hull_meV_per_atom": 0, "magnetic_order": "antiferromagnetic", "kind_of_order_is_decided_in_this_method": false}, "notes_on_the_results": {"notes": ["The remaining notes are on the crystal's structure and ground state.", "In its magnetic order, a distortion strains the crystal by up to 0.5% and shifts atoms by up to 0.02 Å, which is averaged out in the structure that is given."]}, "run_times": {"this_property": ["The learned potential PET-OMat, first guess at the structure, which DFT may not use (12 atoms): 13 s on 4 vCPUs (AMD EPYC).", "The learned potential PET-OMat, screening and relaxations of candidate slabs, 3 runs (at most 96 atoms): from 62 s (1 face) to 2.9 min (12 faces) on 16 vCPUs, summing to 5.7 min.", "r²SCAN+U+rVV10 relaxation in a fixed cell, 7 runs (spin-polarised, cell with vacuum): from 30 s (24 atoms, 8 k-points, 5 steps) to 5.8 min (72 atoms, 2 k-points, 10 steps) on 16 vCPUs (AMD EPYC), summing to 20 min.", "r²SCAN+U+rVV10 relaxation in a fixed cell (108 atoms, 4 k-points, spin-polarised, cell with vacuum, 7 steps): 8.9 min on 32 vCPUs (AMD EPYC).", "r²SCAN+U+rVV10 single point, 15 runs (spin-polarised): from 10 s (12 atoms, 40 k-points) to 11 min (108 atoms, 6 k-points, cell with vacuum) on 16 vCPUs (AMD EPYC), summing to 37 min.", "r²SCAN+U+rVV10 single point (24 atoms, 3 k-points, spin-polarised, cell with vacuum): 36 s on 4 vCPUs (AMD EPYC).", "r²SCAN+U+rVV10 single point with band energies, 4 runs (spin-polarised, cell with vacuum): from 80 s (36 atoms, 10 k-points, bands at 21 k-points) to 19 min (108 atoms, 6 k-points, bands at 14 k-points) on 16 vCPUs (AMD EPYC), summing to 50 min.", "r²SCAN+U+rVV10 single point with band energies (12 atoms, 30 k-points, bands at 1 k-point, spin-polarised): 23 s on 4 vCPUs (AMD EPYC).", "HSE06 single point with band energies (12 atoms, 30 k-points, bands at 8 k-points, spin-polarised): 2.8 min on 16 vCPUs (AMD EPYC).", "HSE06 single point, 3 runs (spin-polarised, cell with vacuum): from 99 s (24 atoms, 3 k-points) to 6.8 min (72 atoms, 1 k-point) on 16 vCPUs (AMD EPYC), summing to 13 min.", "HSE06 single point (72 atoms, 2 k-points, spin-polarised, cell with vacuum): 17 min on 32 vCPUs (Intel Xeon).", "Together these used 48 vCPU-hours.", "These runs were for 4 cuts of its faces together."]}}